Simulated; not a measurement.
{"property": "charge levels of a point defect", "host": "wurtzite GaN", "formula": "GaN", "space_group": "P6_3mc", "defect": "Zr on a site of Ga", "symbol": "Zr_Ga", "method": "The defects' values and the gaps are calculated by DFT, and not measured. The main ones are the hybrid HSE06's, with r²SCAN's beside them where those were obtained. The program is the DFT code, a plane-wave PAW code, at 420 eV, with one mean-value k-point in each supercell. In every functional the cell is held at r²SCAN's lattice, and the host's sites and the distances between them are r²SCAN's. At each charge r²SCAN relaxed many starts in the small cell (sites, bonds made or broken, spins and random moves), and the best of those in the main cell. HSE06 then relaxed the best few at the charges that might be stable, with further starts where a carrier might settle on one atom. Charged cells have Kumagai and Oba's correction (Phys. Rev. B 89, 195205), by our own code, with the static permittivity. Band edges are the perfect crystal's in the same functional, a hybrid's from a coarse mesh plus r²SCAN's change to a fine one, and they aren't shifted to the measured gap. As a check of the size, r²SCAN's lowest structures were relaxed again in the large cell. There is no spin–orbit coupling, dispersion term or vibrational energy. Each run's spin is collinear and fixed. Open shells with no net spin were tried only on dangling bonds in a covalent crystal, or where some moments had turned over by themselves. Holes on separate anions were mostly tried only with parallel spins, so their net spin is undecided.", "known_error": "Against 60 measured levels of pairs, most of them in Si and none a deep one in an oxide, this method's HSE06 missed by 0.09 eV on average and by at most 0.42, so close levels or spins may be in the wrong order, and 14 of the 60 came out metastable or at or beyond a band's edge. Against 18 measured binding energies HSE06 missed by 0.21 eV on average and by at most 0.74, nearly always binding too strongly. Other functionals' values weren't checked against measurements. Levels in wide-gap oxides and nitrides are probably less sure, since they move with the share of exact exchange. The large cell moved about 95% of r²SCAN's levels and bindings by 0.09 eV or less, though it tends to move a layered host's further. Searching 61 defects again, with three times the random moves, found a lower state in HSE06 for 5 of them, by 0.2 to 0.5 eV, and at 7 of 183 stable charges.", "definitions": "Each charge has the lowest sites, shape and spin that were found for it, so a level may join states on unlike sites. Levels are thermodynamic. Stable charges, structures and unlabelled values are HSE06's. A level at or just beyond an edge is of a localised state, and may lie inside the real gap, above all where HSE06's is too narrow. Another functional's values are for the same charges, from its own valence band, and may lie outside its own gap. They're left out where no such state was obtained in it, or its lowest isn't counted. A state isn't counted if a carrier has over 30% of its weight spread on the far half of the atoms, so shallow, hydrogen-like levels are missing, and such a donor or acceptor shows as charged across the gap. Nor is one in which the host breaks down at an extreme charge, by joining its anions with more holes than the parts bring or by further atoms leaving their sites, though most that have a milder charge's shape do count, as do most pairs with v_O at +2. Such states weren't searched in full. A state's energy is its cell's less the perfect cell's, with its electrons exchanged at the valence band's top and no reservoir for its atoms. Its nearest atoms are in Å from its middle. An atom's moment is the spin in its share of the cell, which can be a neighbour's dangling bond's. A small v is a vacancy.", "notes_with_values_in_HSE06_unless_they_name_another_method": [], "band_gap_eV": {"HSE06": 3.2, "r2SCAN": 2.35}, "stable_charges_in_HSE06": [1], "charge_transition_levels": [], "states": [{"method": "HSE06", "charge": 1, "stable_for_fermi_levels_eV": [0.0, 3.2], "net_spin_μB": 0, "structure": "One Zr lies on a 4-fold site of Ga, with 4 N at 2.04 to 2.06 Å.", "energy_eV": {"HSE06": -406.051}, "of_which_Kumagai_Oba_correction_eV": 0.261, "nearest_atoms": ["Zr 0.00 0.00 0.00", "N 1.69 -0.97 -0.62", "N 0.00 1.95 -0.62", "N -1.69 -0.97 -0.62", "N 0.00 0.00 2.06"]}], "search": {"charges_tried": [-1, 0, 1, 2, 3], "r2SCAN_relaxations_in_the_small_cell": 232, "r2SCAN_relaxations_in_the_main_cell": 7, "HSE06_relaxations": 1}, "host_crystal": {"lattice": "relaxed in r²SCAN", "primitive_cell_Å": ["3.1830 0.0000 0.0000", "-1.5915 2.7566 0.0000", "0.0000 0.0000 5.1833"], "atoms_Å": ["Ga 0.0000 1.8377 0.0001", "Ga 1.5915 0.9189 2.5917", "N 0.0000 1.8377 1.9530", "N 1.5915 0.9189 4.5447"], "static_permittivity_in_r2SCAN_xx_yy_zz": [9.6, 9.6, 10.6], "supercells": {"small": {"atoms": 72, "nearest_image_Å": 9.9}, "main": {"atoms": 156, "nearest_image_Å": 12.6, "matrix": [[3, -1, 1], [-2, -3, 2], [1, -2, -2]], "k_point": [0.23, 0.27, 0.25]}, "large": {"atoms": 312, "nearest_image_Å": 16.4}}}, "run_times": ["search of many r²SCAN relaxations, four at a time, in the small cell, 5 runs (72 atoms): 429 to 1,451 s each on 16 vCPUs (AMD EPYC).", "r²SCAN relaxation, in the main cell, 8 runs: 49 to 207 s each on 8 vCPUs (AMD EPYC).", "HSE06 band edges, in the primitive cell (4 atoms): 11 s on 32 vCPUs (AMD EPYC).", "r²SCAN band edges, in the primitive cell, 2 runs (4 atoms): 6 to 9 s each on 32 vCPUs (AMD EPYC).", "HSE06 relaxation, in the main cell, 2 runs: 6 s each on one H100.", "r²SCAN relaxation, in the large cell: 58 s on 32 vCPUs (AMD EPYC).", "r²SCAN relaxation, in the large cell: 5 s on one H100."]}